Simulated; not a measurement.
{"formula": "Cs2NaPu3O12", "space_group": "R-3m", "property": "relaxed structure and formation energy", "method": {"name": "r²SCAN+U (U = 1 eV on Pu)", "program": "dft", "known_error": "On 18 oxides and halides of Np and Pu in our tests, each left out of the fit of its elements' energies, it missed measured formation enthalpies by 0.04 eV per atom on average, but, partly against estimated enthalpies, it put some halides 0.05 to 0.27 too low."}, "notes": ["A learned potential took the relaxation's first steps, and DFT finished it. No distortion of lower symmetry was looked for, except any that an order of spins or orbitals brings, so the crystal may be unstable against one.", "The values with spin–orbit coupling rest on a further run, with no atom moved and the spins started along c. All the others leave it out.", "The hull is built from a list of measured and predicted phases of these elements, in the same method. Most of those were relaxed by a learned potential and then loosely by DFT, which in a few left the potential's cell as it was.", "The energies of the metals with a U, and of O₂, F₂ and Cl₂, each have a shift that is fitted to measured formation enthalpies.", "The density takes Pu's mass number as 244.", "A label such as O1 counts that element's sites, in the structure's order.", "The formation energy is relative to bcc Cs, bcc Na, Pu's fitted energy and O₂'s fitted energy.", "Our list of phases has no other structure of this formula, so none was compared.", "The moments on plutonium are the spins alone, without the orbital moment, which opposes the spin and is usually as large or larger. The real moments on plutonium, and their order, may be quite different, or they may vanish.", "Plutonium has no stable isotope, so this crystal is radioactive.", "The formation energy isn't corrected for spin–orbit coupling.", "In our tests on NpO₂ and PuO₂, the gap in r²SCAN+U was 0.9 to 1.4 eV too narrow (against the measured gaps in McCleskey et al., J. Appl. Phys. 113, 013515, 2013).", "With spin–orbit coupling a gap in r²SCAN+U is usually too narrow, so it needn't be nearer the real one than the gap without.", "r²SCAN+U can choose the wrong magnetic order, or give one to a crystal that really has none."], "caution": "Some of these results are doubtful; see the notes after them.", "structure": {"cell": {"a": 7.957, "c": 17.927}, "sites": [["Cs", "6c", 0, 0, 0.3827], ["Na", "3a", 0, 0, 0], ["Pu", "9d", 0.5, 0, 0.5], ["O", "18h", 0.1285, 0.8715, 0.1824], ["O", "18h", 0.1435, 0.8565, 0.932]], "relaxed_in": "r²SCAN+U (U = 1 eV on Pu)", "before_relaxation": {"source": "a calculated one from the Alexandria database", "space_group": "R-3m", "cell": {"a": 8.024, "c": 18.451}, "sites": [["Cs", "6c", 0, 0, 0.3819], ["Na", "3a", 0, 0, 0], ["Pu", "9d", 0.5, 0, 0.5], ["O", "18h", 0.1275, 0.8725, 0.1782], ["O", "18h", 0.1487, 0.8513, 0.9322]]}}, "values": {"formation_energy_eV_per_atom": -2.311, "energy_above_hull_meV_per_atom": 37, "band_gap_eV": 1.35, "gap_is_direct": false, "least_direct_gap_eV": 1.42, "density_g_per_cm3": 6.15, "volume_Å3_per_atom": 18.2, "magnetic_order": "ferrimagnetic", "kind_of_order_is_decided_in_this_method": false, "net_moment_μB_per_formula_unit": 1.0, "band_gap_with_spin_orbit_eV": 0.94, "dimensions_of_bonding": 3, "is_polar": false, "nearest_neighbours_Å": {"Pu–O": 1.8, "Na–O": 2.32, "Cs–O": 3.36}, "neighbours": {"Cs": "9 O (6 at 3.36 and 3 at 3.70 Å) [9 more O at 4.00 to 4.01 Å]", "Na": "6 O at 2.32 Å [NaO₆ octahedron, angles 85 to 95°]", "Pu": "6 O (2 at 1.80 and 4 at 2.10 Å, the nearest two 180° apart) [PuO₆ octahedron, uneven bonds, angles 86 to 94°]", "O1": "2 Pu at 2.10 Å (142° apart) and 2 Cs at 3.36 and 3.70 Å", "O2": "1 Pu at 1.80 Å, 1 Na at 2.32 Å and 1 Cs at 3.36 Å"}, "shortest_distances_of_other_pairs_Å": {"Na–Pu": 3.77, "Pu–Pu": 3.98}, "lowest_mixture_of_other_formulas": [{"formula": "CsPuO4", "space_group": "P2_1/c", "share_of_atoms": 0.667, "formation_energy_eV_per_atom": -2.352, "structure_is_by_analogy": true}, {"formula": "Na2Pu2O7", "space_group": "P2_1/m", "share_of_atoms": 0.306, "formation_energy_eV_per_atom": -2.553, "structure_is_by_analogy": true}, {"formula": "O2", "share_of_atoms": 0.028}], "energy_above_that_mixture_meV_per_atom": 37}, "notes_on_the_results": {"notes": ["Through its 6 O, Na shares corners with 6 Pu. Through its 6 O, Pu shares corners with 2 Na and 4 Pu (Pu–O–Pu 142°). That count leaves out Cs.", "The magnetic order is undecided, since the lowest states are too close to rank with confidence.", "Occupations of the f shells' natural orbitals, out of 1 for each spin, with U = 1 eV on Pu: Pu, majority 0.99, 0.65, 0.41, 0.40, 0.27, 0.26, 0.19 and minority 0.59, 0.29, 0.28, 0.22, 0.21, 0.18, 0.00. These 5f orbitals are found without spin–orbit coupling, which would mix them, so the real states are combinations of them.", "The electrons with a U may settle in several states, and this is the lowest that a search found in this cell.", "The band gap runs from the top of the valence bands at Γ in the minority spin to the bottom of the conduction bands at Γ in the other. The least direct gap within one spin lies at Γ."]}, "run_times": {"relaxation_and_ground_state": ["The learned potential PET-OMat, first guess at the structure, which DFT may not use (18 atoms): 9 s on 4 vCPUs (Intel Xeon).", "r²SCAN+U single point, 9 runs (18 atoms): from 16 s (3×3×3 k-mesh, spin-polarised) to 41 s (3×3×3 k-mesh, spin-polarised, light settings) on 4 vCPUs, summing to 4.0 min.", "r²SCAN+U single point, 9 runs (spin-polarised): from 11 s (36 atoms, 25 k-points, light settings) to 3.1 min (36 atoms, 98 k-points) on 16 vCPUs, summing to 9.4 min.", "r²SCAN+U search for the lowest filling of the orbitals, 2 runs (18 atoms, 2×2×2 k-mesh, spin-polarised, light settings): 33 to 36 s each on 4 vCPUs.", "r²SCAN+U relaxation (18 atoms, 3×3×3 k-mesh, spin-polarised, 10 steps): 85 s on 16 vCPUs (Intel Xeon).", "r²SCAN+U single point with band energies, 3 runs (18 atoms, spin-polarised): from 14 s (3×3×3 k-mesh, bands at 12 k-points) to 45 s (196 k-points, bands at 86 k-points) on 16 vCPUs (AMD EPYC), summing to 98 s.", "r²SCAN+U+SOC single point with band energies, 2 runs (18 atoms, 3×3×3 k-mesh): 2.9 min (bands at 12 k-points) and 5.2 min (with a search for the band edges over many further k-points) on 16 vCPUs.", "Together these used 5.8 vCPU-hours."]}}